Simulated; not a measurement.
{"formula": "Rb2MnZrS4", "space_group": "Fddd", "property": "magnetic ground state among collinear orders", "method": {"name": "r²SCAN+rVV10", "program": "dft", "known_error": "On insulators without a U in our tests, it told rightly whether a magnet has a net moment or is an antiferromagnet in 124 of 135, missed measured ordered moments by 0.4 μB on average, and gave an order to 9 of 22 that really have none. Its competing phases and elements may have used any of our builds. Put on one zero, their energies agreed within 0.13 meV per atom in nine of ten, but about one magnetic run in fifty ended in another state."}, "notes": ["The moments are spins alone, and a site's is that within a sphere whose radius is about 0.4 of its atom's shortest bond.", "Without a U, the gap in r²SCAN+rVV10 of a compound with moments on an open d shell can be several times too narrow."], "caution": "Some of these results are doubtful; see the notes after them.", "structure": {"origin_choice": 2, "cell": {"a": 6.042, "b": 13.548, "c": 23.691}, "sites": [["Rb", "16g", 0.125, 0.125, 0.4462], ["Mn", "8a", 0.125, 0.125, 0.125], ["Zr", "8b", 0.125, 0.125, 0.625], ["S", "32h", 0.1265, 0.2747, 0.3206]], "relaxed_in": "r²SCAN+rVV10", "starting_structure": "a calculated one from the Alexandria database"}, "values": {"magnetic_order": "antiferromagnetic", "kind_of_order_is_decided_in_this_method": true, "net_moment_μB_per_formula_unit": 0.0, "site_moments_μB": {"Mn": [4.09, -4.09], "Zr": [0.07, -0.07], "S": [0.04, -0.04]}, "list_of_orders": [{"order": "the ground state's order (spins opposed in none of the Mn–Mn pairs at 6.04 Å, half at 6.99 Å and all at 7.42 Å)", "energy_meV_per_magnetic_atom": -0.9}, {"order": "spins opposed in none of the Mn–Mn pairs at 6.04 Å, all at 6.99 Å and none at 7.42 Å", "energy_meV_per_magnetic_atom": 0.0}, {"order": "parallel spins", "energy_meV_per_magnetic_atom": 0}, {"order": "spins opposed in none of the Mn–Mn pairs at 6.04 Å, half at 6.99 Å and none at 7.42 Å", "energy_meV_per_magnetic_atom": 0.1}, {"order": "spins opposed in all of the Mn–Mn pairs at 6.04 Å, 1/4 at 6.99 Å and half at 7.42 Å", "energy_meV_per_magnetic_atom": 3.4}]}, "ground_state": {"method": "r²SCAN+rVV10", "program": "dft", "energy_above_hull_meV_per_atom": 112}, "notes_on_the_results": {"notes": ["By their coarse meshes of k-points, the list's energies can be several meV off.", "Spins are parallel out to 6.04 Å, and opposed in half of the Mn–Mn pairs at 6.99 Å and in all at 7.42 Å. The spins form alternating (101) layers, 2.9 Å apart. With its spins parallel, the net moment is 5.00 μB per formula unit, which counts the spin outside the spheres too.", "This is the lowest state found from six collinear starts. The list's distances and energies, per Mn, are from rougher runs with fewer k-points, on the structure relaxed from parallel spins. With the full k-points, and relaxed only where that promised a gain, this state lies 0.9 meV per Mn below parallel spins. Relaxing this order promised next to no gain, so its structure is the one to which the parallel start relaxed. The list leaves out further states, from +3.7 up."]}}